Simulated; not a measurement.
{"formula": "BS", "space_group": "R-3m", "property": "point defect", "of": {"defect": "interstitial H"}, "method": {"name": "r²SCAN+rVV10 supercell at one k-point, searched from several starting structures in PBEsol, corrected for its size, and set against HSE06's band edges", "program": "VASP 6.6.1, with our DFT code for the band edges and the permittivity, and pydefect 0.10.1 for the correction", "known_error": "Hydrogen's levels were 0.07 eV from measured ones on average in eight semiconductors; formation energies were 0.5 eV off for Schottky and Frenkel pairs, nearly all in halides, and a like calculation of neutral oxygen vacancies was 0.8 eV off."}, "notes": ["Charges from +1 to −1 were calculated, in a supercell of 64 atoms whose images lie 9.8 Å apart. There, at one mean-value k-point, away from Γ, VASP relaxed eleven defect structures with PBEsol, and then, with r²SCAN+rVV10, the best at each charge that the defect held. A relaxation stops, often at its first step in the second functional, once it is predicted to gain under 4 meV more in the first or 8 meV in the second, and that gain is counted. One that runs out of steps may have up to 50 meV left. The size correction (after Kumagai and Oba) uses a static permittivity of 4.0 to 7.6 by axis.", "H₂ is taken as no richer than at 1000 K and 1 bar, and all else is at 0 K. Steam and hydrogen's other gaseous compounds are counted only as solids at 0 K, so in a crystal that hydrogen reduces easily the true formation energy is higher.", "The remaining notes are on the crystal's structure and ground state.", "The gap in r²SCAN+rVV10 is typically 20 to 30% too narrow, by our tests."], "caution": "Some of these results are doubtful; see the notes after them.", "values": {"host_band_gap_eV": 2.96, "stable_charges": [1, 0, -1], "transition_levels": [{"charges": "+1/0", "above_valence_band_eV": 1.57, "below_conduction_band_eV": 1.39}, {"charges": "0/-1", "above_valence_band_eV": 1.72, "below_conduction_band_eV": 1.23}], "formation_energy_with_fermi_level_at_valence_band_top_eV": {"+1": 1.45, "0": 3.02, "-1": 4.75}, "formation_energy_with_fermi_level_in_mid_gap_eV": 2.93, "growth_for_these_energies": {"favours_the_defect": "most", "chemical_potentials_from_elements_at_0_K_eV": {"H": -0.71}, "in_equilibrium_with": ["H₂ gas at 1000 K and 1 bar"]}, "unpaired_electrons": {"+1": 0, "0": 1, "-1": 0}, "capture_of_a_carrier": {"charge_before": 0, "captures": "hole", "zero_phonon_line_eV": 1.57, "relaxation_energy_eV": 1.79, "mean_phonon_energy_meV": null, "huang_rhys_factor": null, "classical_barrier_to_nonradiative_capture_eV": null, "emission_peak_if_radiative_eV": null, "emission_width_at_300_K_eV": null}}, "structure": {"cell": {"a": 3.05, "c": 20.446}, "sites": [["B", "6c", 0, 0, 0.0415], ["S", "6c", 0, 0, 0.251]], "relaxed_in": "r²SCAN+rVV10", "starting_structure": "a calculated one from the Open Quantum Materials Database"}, "ground_state": {"method": "r²SCAN+rVV10", "program": "our DFT code", "energy_above_hull_meV_per_atom": 0, "magnetic_order": "none"}, "notes_on_the_results": {"notes": ["Aligned by the mean electrostatic potential, HSE06's valence-band top lies 0.46 eV below r²SCAN+rVV10's, and its conduction-band bottom 0.24 eV above r²SCAN+rVV10's, whose gap is 2.26 eV with the supercell's settings. Unless it is said below, a deep level stays put while those edges move, so its depth changes by that edge's shift.", "At a charge of +1, it has 1 S at 1.36 Å. At a charge of 0, with one unpaired electron and 53% of the atoms' spin on one H, it has 6 S at 2.28 to 2.66 Å. At a charge of −1, it has 1 B at 1.19 Å.", "At a charge of 0 the defect can capture a hole from the valence-band top, which frees 1.57 eV. The atoms then rearrange, by 2.0 amu^½ Å in mass-weighted distance, and give 1.79 eV to phonons, which is more than that, so it gives off no light. An atom moves by 1.5 Å or more, so that distance is too long if a like site lies nearer. By the forces that set off that motion, the phonons' mean energy is 20 meV, and so the Huang–Rhys factor is 91. The two states' parabolas cross 0.01 eV up, which is the classical barrier to capture without light. Any error in HSE06's gap passes into these energies. One pair of parabolas doesn't describe so long a move, so the phonons' energy, the Huang–Rhys factor and the barrier can't be trusted. In our tests in GaN, this method's emission peaks were 0.15 to 0.9 eV too low.", "The charge 0 is stable by only 0.08 eV, which is within this method's error, so it may not be stable at all. Only the nearest neighbours are listed, so longer bonds may be left out. HSE06 often makes so wide a gap too narrow, by a few tenths of an eV or, in the widest, by over 2 eV, so levels may lie further from one edge or both than is given, and one just inside the true gap may be missed. The edges' error also passes into the formation energies of charged states, and of those with a shallow or localised carrier."]}, "run_times": {"this_property": ["Our DFT code, r²SCAN single point, 2 runs (4 atoms): 2 s (200 k-points) and 3 s (722 k-points) on 4 vCPUs (Intel Xeon 6975P-C).", "Our DFT code, r²SCAN single point with band energies, 3 runs (4 atoms): from 5 s (200 k-points, bands at 34 k-points) to 12 s (200 k-points, bands at 105 k-points) on 4 vCPUs, summing to 22 s.", "Our DFT code, HSE06 single point with band energies (4 atoms, 200 k-points, bands at 3 k-points): 14 s on 16 vCPUs (AMD EPYC).", "Our DFT code, r²SCAN DFPT Γ-point phonons, permittivity and Born charges with their ground state (4 atoms, 200 k-points, further k-points of its own for the field's response): 16 s on 4 vCPUs (AMD EPYC).", "pydefect, finite-size charge corrections, 13 runs: 2 to 3 s each on 4 vCPUs (AMD EPYC), summing to 33 s.", "Its runs, timed or not, include those on the perfect crystal, and any on an element, but not those behind its hull of competing phases."]}}